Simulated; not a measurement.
{"formula": "Sr12MgAg6", "space_group": "Im-3", "property": "magnetic moments under pressure", "method": {"name": "r²SCAN, from cells of slightly less and more volume with the shape and atoms relaxed, at 0 K", "program": "dft", "known_error": "In our tests of r²SCAN on three strongly magnetic metals, the net moment's fall with pressure was within 12% of the measured one in two of them, but three times too small in YFe₂, and in 29 crystals whose d ln m/d ln V was 1 or more, another meta-GGA found no magnetic order in half, and typically differed by a factor of two in the rest."}, "notes": ["The remaining notes are on the crystal's structure and ground state.", "r²SCAN can give a metal moments that are too large, or that the real one lacks, and can choose the wrong order."], "structure": {"cell": {"a": 11.391}, "sites": [["Sr", "24g", 0, 0.1808, 0.3022], ["Mg", "2a", 0, 0, 0], ["Ag", "12e", 0.1224, 0, 0.5]], "relaxed_in": "r²SCAN", "starting_structure": "a calculated one from the Alexandria database"}, "values": {"log_moment_slope_with_log_volume": -1.53, "hydrostatic_bulk_modulus_GPa": 18.8}, "ground_state": {"method": "r²SCAN", "program": "dft", "energy_above_hull_meV_per_atom": 28, "magnetic_order": "ferromagnetic"}, "notes_on_the_results": {"notes": ["With 2% less and more volume (steps of 0.02 in ln V), and the shape and atoms relaxed, in the same magnetic order, the pressure changes by +0.39 and −0.36 GPa, which is a bulk modulus of 18.8 GPa.", "The integral of the spin density's size, which is 0.19 μB per atom, changes by +2.81% when squeezed and by −3.32% when stretched, so d ln m/d ln V is −1.53. The net moment changes by −0.072 and +0.091 μB per formula unit."]}, "run_times": {"this_property": ["r²SCAN relaxation in a fixed cell, 3 runs (19 atoms, 5×5×5 k-mesh, spin-polarised, 3 steps): 77 s to 3.8 min each on 16 vCPUs (Intel Xeon), summing to 8.1 min."]}}